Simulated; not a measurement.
{"formula": "BaNiNpO6", "space_group": "C2", "property": "altermagnetism and spin splitting", "method": {"name": "r²SCAN+U (U = 2.4 eV on Ni and 1 eV on Np)", "program": "dft", "known_error": "Its classing of a given order agreed with a second analysis for all 137 antiferromagnets in our tests, so it is as sure as the calculated order and structure."}, "notes": ["These values belong to the calculated collinear order, which may well not be the real one, and another order would have others.", "In the calculated order, spins are opposed in half of the Ni–Ni pairs at 5.20 Å and in all at 5.40 Å. The real crystal's pattern can be another.", "The values leave out spin–orbit coupling.", "The remaining notes are on the crystal's structure and ground state.", "In our tests on oxides, the gap in r²SCAN with a U missed measured ones by 0.5 eV on average, and was about as often too wide as too narrow.", "With spin–orbit coupling a gap in r²SCAN+U is usually too narrow, so it needn't be nearer the real one than the gap without.", "r²SCAN+U can choose the wrong magnetic order, or give one to a crystal that really has none."], "values": {"is_altermagnet": false, "largest_spin_moment_within_a_sphere_μB": 0.98}, "structure": {"cell": {"a": 5.399, "b": 8.89, "c": 5.854, "beta": 92.12}, "sites": [["Ba", "2a", 0, 0, 0], ["Ni", "2b", 0, 0.6819, 0.5], ["Np", "2b", 0, 0.3463, 0.5], ["O", "4c", 0.1224, 0.5229, 0.6893], ["O", "4c", 0.176, 0.2051, 0.7033], ["O", "4c", 0.1772, 0.8253, 0.6783]], "relaxed_in": "r²SCAN+U (U = 2.4 eV on Ni and 1 eV on Np)", "starting_structure": "a calculated one from the Alexandria database"}, "ground_state": {"method": "r²SCAN+U", "program": "dft", "energy_above_hull_meV_per_atom": 165, "magnetic_order": "antiferromagnetic"}, "notes_on_the_results": {"notes": ["It isn't an altermagnet, since a translation takes one spin's atoms to the other's, which makes the two spins' bands the same at every k-point. None of the orders that were searched is one."]}}